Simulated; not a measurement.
{"material": "amorphous Ca₀.₉Al₀.₁O₁.₀₅ on GaAs", "family": "amorphous insulators on silicon, germanium and other cubic channels", "design": {"channel": "GaAs", "host": "Ca", "guest": "Al", "share": 0.1, "nitrogen": 0}, "what": "one periodic stack of amorphous Ca₀.₉Al₀.₁O₁.₀₅ and GaAs(001), with two interfaces", "formula": "Al8Ca67Ga48As40O91", "method": "A stack is periodic, with two abrupt interfaces on GaAs(001), and has no native oxide, interlayer, hydrogen or fixed charge. Both of the channel's faces end in Ga. The insulator has just enough extra anions to take the electrons of the faces' cut bonds. The insulator was melted and quenched between the faces by the learned potential PET-MAD, with every mass set to 25 u, under restraints that keep the channel whole, its back bonds free of anions, the anions apart and the film unpolarised. Then r²SCAN relaxed it for up to about eight steps at one k-point, with the channel's inner planes held, and lined up the two sides by the potentials at their atoms. The insulator's edges are medians over 6 cells of the glass alone, which PET-MAD quenched and r²SCAN relaxed. They are from PBE0 with 1/ε∞ of exact exchange, in one snapshot of PET-MAD's zero-point and 300 K vibrations. The channel's edges are HSE06's at r²SCAN's lattice, with the valence edge raised as spin–orbit coupling raises r²SCAN's. The code is our DFT code, but for the channel's lattice and spin–orbit shift and the glass's ε∞, which are VASP's.", "check_against_measurements": {"summary": "This method failed its check, against internal photoemission from one group on 12 channels and photoemission from seven groups on silicon. Between channels, a change in the insulator's conduction edge over the channel's valence edge was 0.68 eV off (root mean square), where 0.5 was allowed and predicting no change gives 0.70. A change of insulator was 0.69 eV off for electrons, against 0.64, and 0.87 for holes, against 0.92. Without silica, both were about twice as far off as predicting no change. Against internal photoemission, the conduction edges of insulators other than silica lay 0.5 eV too low on silicon, on average, and 0.5 eV too high on germanium. Barriers for holes were 0.7 eV too high on average, and Al₂O₃'s and HfO₂'s on silicon 0.9 to 2.3 eV too high. Nine of the alloy channels weren't compared, SiGe among them. The channel's gap, which the barrier for electrons subtracts, is unchecked, as are the density, the permittivity and the bonds.", "properties": {}}, "caveats": ["The potential feels no long-range field, and it sets where the ions near the interface end up, and so the interface's dipole. Melting eight pairs again in r²SCAN moved their mean barriers by up to 0.7 eV, and the standard errors leave that out.", "A stack has a gap if r²SCAN gives it over 0.3 eV at its one k-point. The others are averaged in, and the mean is unsound if they are the majority.", "By our own rule, a cell is partly crystallised if its cations' strongest Bragg peak is over half a perfect crystal's. Glassy ones have 0.15 to 0.4 of it, and some lie between.", "The hybrid's gaps of these glasses can miss those of real films by about 2 eV either way. Silica's is 9.9 eV against a measured 8.9 (Afanas'ev and Stesmans, 2000)."], "this_stack": {"electron_barrier_ev": 1.435, "hole_barrier_ev": 2.631, "r2scan_gap_at_one_k_point_ev": 1.8}, "mean_of_all_stacks": {"electron_barrier_ev": 1.645, "hole_barrier_ev": 2.421, "percent_with_a_gap": 100.0}, "partly_crystallised": false, "strongest_bragg_peak_of_the_cations": 0.234, "mean_atom_of_the_channel_faces": {"bonds_to_insulator_anions": 1.938, "bonds_to_insulator_cations": 0.062, "bonds_along_the_face": 0.0, "share_with_under_four_bonds": 0.062}, "largest_force_left_ev_angstrom": 0.478, "quench_ps": 13.8, "structure_from_learned_potential": {"lattice_angstrom": [[11.336, 0.0, 0.0], [0.0, 11.336, 0.0], [0.0, 0.0, 37.631]], "sites_fractional": [["Ga", 0.977, 0.9912, 0.3741], ["Ga", 0.2791, 0.2823, 0.3844], ["Ga", 0.0349, 0.5146, 0.3813], ["Ga", 0.2246, 0.7412, 0.3716], ["Ga", 0.5197, 0.003, 0.3791], ["Ga", 0.7411, 0.2034, 0.3844], ["Ga", 0.4965, 0.4821, 0.3758], ["Ga", 0.7853, 0.77, 0.3733], ["As", 0.1314, 0.3706, 0.3424], ["As", 0.379, 0.1279, 0.3435], ["As", 0.1172, 0.8798, 0.3365], ["As", 0.3772, 0.6233, 0.3384], ["As", 0.6362, 0.3633, 0.3433], ["As", 0.8712, 0.1288, 0.3381], ["As", 0.6246, 0.8666, 0.3395], ["As", 0.8881, 0.6185, 0.3404], ["Ga", 0.0028, 0.2537, 0.3025], ["Ga", 0.2536, 0.0043, 0.302], ["Ga", 0.999, 0.7477, 0.2999], ["Ga", 0.2505, 0.4979, 0.3022], ["Ga", 0.5013, 0.2494, 0.3025], ["Ga", 0.7449, 0.998, 0.3017], ["Ga", 0.4985, 0.7478, 0.3011], ["Ga", 0.7521, 0.4993, 0.3028], ["As", 0.125, 0.125, 0.2636], ["As", 0.375, 0.375, 0.2636], ["As", 0.125, 0.625, 0.2636], ["As", 0.375, 0.875, 0.2636], ["As", 0.625, 0.125, 0.2636], ["As", 0.875, 0.375, 0.2636], ["As", 0.625, 0.625, 0.2636], ["As", 0.875, 0.875, 0.2636], ["Ga", 0.0, 0.0, 0.2259], ["Ga", 0.25, 0.25, 0.2259], ["Ga", 0.0, 0.5, 0.2259], ["Ga", 0.25, 0.75, 0.2259], ["Ga", 0.5, 0.0, 0.2259], ["Ga", 0.75, 0.25, 0.2259], ["Ga", 0.5, 0.5, 0.2259], ["Ga", 0.75, 0.75, 0.2259], ["As", 0.125, 0.375, 0.1883], ["As", 0.375, 0.125, 0.1883], ["As", 0.125, 0.875, 0.1883], ["As", 0.375, 0.625, 0.1883], ["As", 0.625, 0.375, 0.1883], ["As", 0.875, 0.125, 0.1883], ["As", 0.625, 0.875, 0.1883], ["As", 0.875, 0.625, 0.1883], ["Ga", 0.0, 0.25, 0.1506], ["Ga", 0.25, 0.0, 0.1506], ["Ga", 0.0, 0.75, 0.1506], ["Ga", 0.25, 0.5, 0.1506], ["Ga", 0.5, 0.25, 0.1506], ["Ga", 0.75, 0.0, 0.1506], ["Ga", 0.5, 0.75, 0.1506], ["Ga", 0.75, 0.5, 0.1506], ["As", 0.125, 0.125, 0.113], ["As", 0.375, 0.375, 0.113], ["As", 0.125, 0.625, 0.113], ["As", 0.375, 0.875, 0.113], ["As", 0.625, 0.125, 0.113], ["As", 0.875, 0.375, 0.113], ["As", 0.625, 0.625, 0.113], ["As", 0.875, 0.875, 0.113], ["Ga", 0.0072, 0.9933, 0.0753], ["Ga", 0.2504, 0.2491, 0.0749], ["Ga", 0.9971, 0.5021, 0.0744], ["Ga", 0.251, 0.7518, 0.0732], ["Ga", 0.4974, 0.0058, 0.076], ["Ga", 0.7403, 0.2571, 0.0758], ["Ga", 0.4962, 0.5074, 0.0745], ["Ga", 0.7546, 0.7454, 0.0745], ["As", 0.1223, 0.3737, 0.0383], ["As", 0.3854, 0.1386, 0.0366], ["As", 0.1342, 0.879, 0.031], ["As", 0.3764, 0.6312, 0.0338], ["As", 0.6173, 0.3866, 0.0356], ["As", 0.8774, 0.1281, 0.043], ["As", 0.6176, 0.8686, 0.0403], ["As", 0.8803, 0.6261, 0.033], ["Ga", 0.9831, 0.2575, 0.0028], ["Ga", 0.2948, 0.9915, 0.9978], ["Ga", 0.0348, 0.725, 0.9939], ["Ga", 0.2391, 0.5057, 0.0001], ["Ga", 0.4674, 0.3062, 0.9938], ["Ga", 0.7469, 0.0026, 0.0124], ["Ga", 0.4971, 0.7622, 0.9942], ["Ga", 0.7676, 0.4759, 0.9972], ["O", 0.9679, 0.4594, 0.4228], ["Ca", 0.702, 0.9786, 0.7759], ["O", 0.9431, 0.816, 0.6023], ["O", 0.5571, 0.2447, 0.9583], ["Ca", 0.2531, 0.0222, 0.9028], ["Ca", 0.1669, 0.0122, 0.6708], ["Ca", 0.7853, 0.2139, 0.4915], ["O", 0.1482, 0.3192, 0.7448], ["O", 0.4762, 0.1954, 0.5007], ["Ca", 0.7451, 0.8179, 0.9359], ["O", 0.6831, 0.0324, 0.4898], ["O", 0.8091, 0.1018, 0.6518], ["Ca", 0.6816, 0.4852, 0.7777], ["Ca", 0.418, 0.4903, 0.5956], ["Ca", 0.8773, 0.7135, 0.7578], ["Ca", 0.967, 0.2071, 0.6363], ["O", 0.3331, 0.3891, 0.9761], ["O", 0.2398, 0.2188, 0.4276], ["Ca", 0.7638, 0.7972, 0.8457], ["Ca", 0.5391, 0.1487, 0.6219], ["O", 0.8926, 0.9125, 0.7628], ["Ca", 0.0706, 0.6669, 0.5768], ["Al", 0.6982, 0.0363, 0.8804], ["Ca", 0.0421, 0.1649, 0.5356], ["Ca", 0.7773, 0.968, 0.6106], ["Al", 0.8201, 0.7198, 0.5912], ["Ca", 0.9432, 0.0642, 0.8626], ["Al", 0.1325, 0.4268, 0.6332], ["O", 0.0335, 0.1385, 0.7025], ["O", 0.5673, 0.7413, 0.4718], ["O", 0.4084, 0.8893, 0.9796], ["Ca", 0.6172, 0.281, 0.846], ["Ca", 0.0429, 0.455, 0.7794], ["Ca", 0.5343, 0.7438, 0.7563], ["O", 0.3541, 0.0762, 0.6304], ["O", 0.0037, 0.4631, 0.8914], ["Ca", 0.9486, 0.7438, 0.6585], ["Ca", 0.2551, 0.0159, 0.4127], ["O", 0.7442, 0.4914, 0.9486], ["O", 0.1555, 0.8509, 0.5773], ["Ca", 0.962, 0.0001, 0.951], ["O", 0.3071, 0.6503, 0.4785], ["O", 0.5542, 0.5435, 0.4184], ["O", 0.0673, 0.3546, 0.6704], ["O", 0.756, 0.2632, 0.4306], ["Ca", 0.5694, 0.771, 0.5867], ["O", 0.0693, 0.3442, 0.5965], ["O", 0.2296, 0.9756, 0.4714], ["Ca", 0.2054, 0.4956, 0.5039], ["O", 0.2266, 0.1048, 0.5435], ["Ca", 0.1569, 0.7975, 0.7247], ["O", 0.0257, 0.879, 0.6891], ["Ca", 0.826, 0.9288, 0.5218], ["O", 0.0692, 0.6291, 0.7491], ["Al", 0.042, 0.2872, 0.7123], ["O", 0.2852, 0.3981, 0.6344], ["O", 0.7441, 0.1257, 0.7381], ["Ca", 0.6994, 0.5833, 0.6732], ["O", 0.5297, 0.3143, 0.5889], ["O", 0.5929, 0.7393, 0.8736], ["O", 0.414, 0.7655, 0.8046], ["O", 0.8942, 0.8249, 0.4764], ["O", 0.3186, 0.985, 0.8488], ["Ca", 0.7416, 0.2804, 0.9396], ["O", 0.0663, 0.9822, 0.9017], ["O", 0.9153, 0.3581, 0.7287], ["Ca", 0.7077, 0.4175, 0.5924], ["O", 0.8171, 0.9415, 0.8935], ["O", 0.642, 0.2887, 0.7884], ["Ca", 0.6262, 0.5912, 0.9117], ["Ca", 0.4387, 0.9877, 0.6917], ["O", 0.217, 0.2311, 0.8867], ["Ca", 0.2767, 0.6329, 0.7856], ["Ca", 0.5348, 0.6212, 0.8311], ["Ca", 0.9664, 0.4258, 0.5476], ["O", 0.7488, 0.0077, 0.9649], ["Ca", 0.2459, 0.193, 0.5961], ["O", 0.6981, 0.6977, 0.7924], ["Ca", 0.9474, 0.6374, 0.4655], ["O", 0.5982, 0.9868, 0.5899], ["O", 0.0223, 0.0995, 0.8059], ["O", 0.4273, 0.3671, 0.726], ["O", 0.9514, 0.1161, 0.4856], ["O", 0.3058, 0.8022, 0.4084], ["Ca", 0.9924, 0.5216, 0.7003], ["O", 0.4091, 0.6892, 0.6154], ["O", 0.3561, 0.4762, 0.5397], ["Ca", 0.0283, 0.9588, 0.459], ["Ca", 0.8436, 0.4984, 0.8582], ["O", 0.5631, 0.0152, 0.9011], ["Al", 0.0104, 0.9435, 0.7936], ["O", 0.9555, 0.7835, 0.9541], ["O", 0.7339, 0.7397, 0.6291], ["O", 0.1117, 0.3149, 0.4996], ["O", 0.3695, 0.4088, 0.3973], ["O", 0.0561, 0.063, 0.4099], ["O", 0.5927, 0.7167, 0.959], ["O", 0.6389, 0.4688, 0.86], ["Ca", 0.1711, 0.4166, 0.8708], ["Ca", 0.3047, 0.6505, 0.6643], ["Ca", 0.3203, 0.3544, 0.7775], ["O", 0.5885, 0.5621, 0.5586], ["O", 0.3506, 0.6292, 0.7251], ["Ca", 0.5185, 0.05, 0.9553], ["O", 0.6524, 0.0775, 0.3977], ["O", 0.1417, 0.6246, 0.3971], ["Ca", 0.5291, 0.1844, 0.7472], ["Ca", 0.3913, 0.839, 0.46], ["Ca", 0.2084, 0.25, 0.9472], ["Ca", 0.5184, 0.3604, 0.5323], ["Ca", 0.7469, 0.5979, 0.527], ["O", 0.9305, 0.0187, 0.5647], ["O", 0.5357, 0.1707, 0.6827], ["Ca", 0.9379, 0.5573, 0.9372], ["O", 0.5203, 0.9462, 0.749], ["O", 0.7556, 0.1832, 0.8816], ["O", 0.965, 0.8692, 0.8326], ["Ca", 0.7225, 0.2461, 0.6864], ["Ca", 0.2791, 0.1818, 0.4898], ["O", 0.0887, 0.0601, 0.6174], ["O", 0.8739, 0.5809, 0.5795], ["Ca", 0.5342, 0.0222, 0.5337], ["O", 0.4257, 0.8527, 0.5387], ["O", 0.1224, 0.5947, 0.9755], ["Ca", 0.445, 0.656, 0.5205], ["O", 0.3016, 0.0824, 0.9569], ["O", 0.8727, 0.8885, 0.3955], ["Ca", 0.9928, 0.8041, 0.8892], ["O", 0.3359, 0.1632, 0.7877], ["O", 0.1526, 0.9187, 0.7726], ["Al", 0.0368, 0.9432, 0.5905], ["O", 0.7404, 0.4065, 0.6501], ["O", 0.7346, 0.7093, 0.4155], ["Ca", 0.1713, 0.1182, 0.7521], ["O", 0.2864, 0.8449, 0.6722], ["O", 0.2043, 0.4678, 0.8146], ["O", 0.8365, 0.6727, 0.8921], ["Ca", 0.8854, 0.0117, 0.7074], ["O", 0.4565, 0.5206, 0.7826], ["Ca", 0.2436, 0.9164, 0.5281], ["O", 0.5959, 0.5691, 0.7238], ["Ca", 0.2167, 0.1394, 0.8339], ["Al", 0.4561, 0.5152, 0.7347], ["O", 0.7476, 0.7823, 0.5549], ["O", 0.1012, 0.582, 0.6407], ["O", 0.4566, 0.9937, 0.4244], ["Ca", 0.3263, 0.8808, 0.612], ["O", 0.6728, 0.9881, 0.8354], ["O", 0.7474, 0.5544, 0.4684], ["Ca", 0.3287, 0.5945, 0.4247], ["Ca", 0.5628, 0.1384, 0.4503], ["Al", 0.6381, 0.6399, 0.4454], ["O", 0.7877, 0.3521, 0.5367], ["O", 0.0359, 0.5871, 0.5199], ["Ca", 0.7339, 0.8914, 0.4443], ["Ca", 0.4919, 0.8958, 0.8579], ["O", 0.863, 0.443, 0.8017], ["O", 0.296, 0.0963, 0.7092], ["O", 0.0364, 0.1756, 0.9648], ["Ca", 0.8357, 0.2512, 0.7754], ["O", 0.8685, 0.3514, 0.9841], ["Ca", 0.0417, 0.2547, 0.4442], ["Ca", 0.7707, 0.4539, 0.4176], ["O", 0.8545, 0.6516, 0.7014], ["Ca", 0.3532, 0.9501, 0.7895], ["Ca", 0.3538, 0.2639, 0.6813]]}, "structure_after_r2scan": {"lattice_angstrom": [[11.336, 0.0, 0.0], [0.0, 11.336, 0.0], [0.0, 0.0, 37.631]], "sites_fractional": [["Ga", 0.9858, 0.9898, 0.3732], ["Ga", 0.2879, 0.284, 0.3847], ["Ga", 0.0371, 0.5124, 0.3808], ["Ga", 0.2272, 0.7412, 0.3721], ["Ga", 0.5262, 0.9993, 0.3794], ["Ga", 0.7401, 0.2059, 0.3836], ["Ga", 0.5026, 0.4838, 0.3759], ["Ga", 0.774, 0.7778, 0.374], ["As", 0.1371, 0.371, 0.3422], ["As", 0.3836, 0.128, 0.3439], ["As", 0.122, 0.878, 0.3359], ["As", 0.3803, 0.6241, 0.3392], ["As", 0.6352, 0.3603, 0.3423], ["As", 0.8761, 0.1298, 0.3385], ["As", 0.626, 0.8723, 0.3368], ["As", 0.8809, 0.6187, 0.3432], ["Ga", 0.0052, 0.2553, 0.3024], ["Ga", 0.2561, 0.006, 0.3021], ["Ga", 0.9965, 0.7457, 0.3011], ["Ga", 0.253, 0.4996, 0.3022], ["Ga", 0.5015, 0.2486, 0.3021], ["Ga", 0.7494, 0.0028, 0.301], ["Ga", 0.4989, 0.7485, 0.3007], ["Ga", 0.7519, 0.4985, 0.3032], ["As", 0.125, 0.125, 0.2636], ["As", 0.375, 0.375, 0.2636], ["As", 0.125, 0.625, 0.2636], ["As", 0.375, 0.875, 0.2636], ["As", 0.625, 0.125, 0.2636], ["As", 0.875, 0.375, 0.2636], ["As", 0.625, 0.625, 0.2636], ["As", 0.875, 0.875, 0.2636], ["Ga", 0.0, 0.0, 0.2259], ["Ga", 0.25, 0.25, 0.2259], ["Ga", 0.0, 0.5, 0.2259], ["Ga", 0.25, 0.75, 0.2259], ["Ga", 0.5, 0.0, 0.2259], ["Ga", 0.75, 0.25, 0.2259], ["Ga", 0.5, 0.5, 0.2259], ["Ga", 0.75, 0.75, 0.2259], ["As", 0.125, 0.375, 0.1883], ["As", 0.375, 0.125, 0.1883], ["As", 0.125, 0.875, 0.1883], ["As", 0.375, 0.625, 0.1883], ["As", 0.625, 0.375, 0.1883], ["As", 0.875, 0.125, 0.1883], ["As", 0.625, 0.875, 0.1883], ["As", 0.875, 0.625, 0.1883], ["Ga", 0.0, 0.25, 0.1506], ["Ga", 0.25, 0.0, 0.1506], ["Ga", 0.0, 0.75, 0.1506], ["Ga", 0.25, 0.5, 0.1506], ["Ga", 0.5, 0.25, 0.1506], ["Ga", 0.75, 0.0, 0.1506], ["Ga", 0.5, 0.75, 0.1506], ["Ga", 0.75, 0.5, 0.1506], ["As", 0.125, 0.125, 0.113], ["As", 0.375, 0.375, 0.113], ["As", 0.125, 0.625, 0.113], ["As", 0.375, 0.875, 0.113], ["As", 0.625, 0.125, 0.113], ["As", 0.875, 0.375, 0.113], ["As", 0.625, 0.625, 0.113], ["As", 0.875, 0.875, 0.113], ["Ga", 0.006, 0.9931, 0.0749], ["Ga", 0.2489, 0.2498, 0.0748], ["Ga", 0.9963, 0.5021, 0.074], ["Ga", 0.2497, 0.7527, 0.0732], ["Ga", 0.4972, 0.0053, 0.0757], ["Ga", 0.7392, 0.2571, 0.0755], ["Ga", 0.4955, 0.5078, 0.0747], ["Ga", 0.7562, 0.7438, 0.0742], ["As", 0.1167, 0.3692, 0.0382], ["As", 0.3837, 0.1388, 0.0365], ["As", 0.1318, 0.8781, 0.0309], ["As", 0.3727, 0.6292, 0.0347], ["As", 0.6163, 0.3865, 0.036], ["As", 0.8707, 0.1223, 0.0428], ["As", 0.6135, 0.8624, 0.0407], ["As", 0.8807, 0.6251, 0.0319], ["Ga", 0.9745, 0.2519, 0.0026], ["Ga", 0.2888, 0.9923, 0.9979], ["Ga", 0.0394, 0.7216, 0.9921], ["Ga", 0.2359, 0.5027, 0.0013], ["Ga", 0.4646, 0.3076, 0.9947], ["Ga", 0.7376, 0.9978, 0.0114], ["Ga", 0.4893, 0.7612, 0.9947], ["Ga", 0.7661, 0.4733, 0.9967], ["O", 0.9784, 0.448, 0.4221], ["Ca", 0.6875, 0.9873, 0.7736], ["O", 0.9357, 0.8212, 0.6024], ["O", 0.5507, 0.2492, 0.958], ["Ca", 0.2298, 0.0334, 0.9022], ["Ca", 0.1602, 0.0174, 0.6721], ["Ca", 0.7843, 0.2165, 0.49], ["O", 0.1239, 0.3294, 0.7432], ["O", 0.4778, 0.194, 0.5013], ["Ca", 0.6782, 0.8446, 0.9262], ["O", 0.684, 0.0383, 0.4883], ["O", 0.7948, 0.1098, 0.6494], ["Ca", 0.6596, 0.4995, 0.7727], ["Ca", 0.4097, 0.4906, 0.5948], ["Ca", 0.8696, 0.7207, 0.7561], ["Ca", 0.9601, 0.1982, 0.6321], ["O", 0.3299, 0.3876, 0.9777], ["O", 0.2469, 0.2179, 0.4274], ["Ca", 0.7475, 0.8072, 0.8428], ["Ca", 0.5348, 0.1569, 0.6217], ["O", 0.8794, 0.9215, 0.7616], ["Ca", 0.0625, 0.6718, 0.5759], ["Al", 0.6803, 0.0459, 0.8769], ["Ca", 0.0402, 0.1736, 0.5357], ["Ca", 0.7638, 0.9711, 0.6081], ["Al", 0.8105, 0.7312, 0.5891], ["Ca", 0.9292, 0.0711, 0.8611], ["Al", 0.1188, 0.4253, 0.6283], ["O", 0.0263, 0.1439, 0.7006], ["O", 0.5604, 0.6992, 0.4786], ["O", 0.4067, 0.8937, 0.9812], ["Ca", 0.6002, 0.294, 0.8422], ["Ca", 0.0279, 0.4745, 0.7751], ["Ca", 0.5123, 0.7566, 0.7574], ["O", 0.3493, 0.0883, 0.6318], ["O", 0.979, 0.4722, 0.8881], ["Ca", 0.9478, 0.7473, 0.6587], ["Ca", 0.2621, 0.0146, 0.4123], ["O", 0.7372, 0.4918, 0.9484], ["O", 0.1493, 0.8554, 0.5764], ["Ca", 0.9486, 0.9958, 0.9517], ["O", 0.2912, 0.6454, 0.4787], ["O", 0.584, 0.5406, 0.4149], ["O", 0.0496, 0.3554, 0.6655], ["O", 0.7555, 0.2633, 0.4303], ["Ca", 0.5562, 0.7758, 0.5843], ["O", 0.0517, 0.3411, 0.5921], ["O", 0.24, 0.978, 0.4717], ["Ca", 0.2005, 0.4861, 0.5047], ["O", 0.2228, 0.1084, 0.5436], ["Ca", 0.1513, 0.8007, 0.7266], ["O", 0.0198, 0.8827, 0.6899], ["Ca", 0.8348, 0.9432, 0.5194], ["O", 0.0618, 0.6599, 0.7588], ["Al", 0.0273, 0.2946, 0.7086], ["O", 0.2696, 0.3877, 0.6292], ["O", 0.7321, 0.1316, 0.736], ["Ca", 0.6676, 0.6197, 0.671], ["O", 0.5337, 0.3283, 0.5914], ["O", 0.5779, 0.7498, 0.8743], ["O", 0.397, 0.7807, 0.8067], ["O", 0.9052, 0.8305, 0.4762], ["O", 0.3034, 0.0022, 0.8487], ["Ca", 0.7319, 0.2863, 0.9377], ["O", 0.0455, 0.9903, 0.901], ["O", 0.8871, 0.3496, 0.7207], ["Ca", 0.7021, 0.4435, 0.5918], ["O", 0.7985, 0.9499, 0.8891], ["O", 0.6251, 0.3027, 0.7846], ["Ca", 0.622, 0.5928, 0.9109], ["Ca", 0.4302, 0.9986, 0.6905], ["O", 0.1988, 0.2402, 0.8875], ["Ca", 0.2525, 0.6478, 0.7886], ["Ca", 0.5206, 0.6315, 0.8305], ["Ca", 0.9432, 0.4373, 0.5458], ["O", 0.7352, 0.0067, 0.9643], ["Ca", 0.2404, 0.1984, 0.5958], ["O", 0.6779, 0.7054, 0.7916], ["Ca", 0.9657, 0.6446, 0.4659], ["O", 0.5801, 0.9915, 0.5901], ["O", 0.0091, 0.1087, 0.8049], ["O", 0.4018, 0.3872, 0.7232], ["O", 0.9462, 0.1058, 0.4871], ["O", 0.3051, 0.7996, 0.4102], ["Ca", 0.9047, 0.4901, 0.6803], ["O", 0.399, 0.6939, 0.6149], ["O", 0.3572, 0.4635, 0.5386], ["Ca", 0.0424, 0.9587, 0.4598], ["Ca", 0.827, 0.511, 0.8531], ["O", 0.559, 0.0031, 0.9027], ["Al", 0.9977, 0.9524, 0.7924], ["O", 0.9693, 0.7801, 0.9515], ["O", 0.7194, 0.7535, 0.6262], ["O", 0.1092, 0.3097, 0.4966], ["O", 0.3785, 0.4099, 0.3991], ["O", 0.06, 0.0603, 0.4104], ["O", 0.5737, 0.7126, 0.9575], ["O", 0.6231, 0.4783, 0.858], ["Ca", 0.1477, 0.4231, 0.8701], ["Ca", 0.2875, 0.6623, 0.6626], ["Ca", 0.2989, 0.3688, 0.775], ["O", 0.581, 0.5788, 0.5597], ["O", 0.3201, 0.6475, 0.7252], ["Ca", 0.5028, 0.0594, 0.9551], ["O", 0.6589, 0.0754, 0.3983], ["O", 0.1391, 0.6265, 0.3971], ["Ca", 0.5083, 0.1947, 0.7458], ["Ca", 0.3988, 0.8351, 0.461], ["Ca", 0.2002, 0.2541, 0.9489], ["Ca", 0.5287, 0.3561, 0.533], ["Ca", 0.7182, 0.6348, 0.5197], ["O", 0.9252, 0.0297, 0.5668], ["O", 0.5275, 0.1842, 0.6826], ["Ca", 0.9192, 0.5735, 0.9338], ["O", 0.5044, 0.9569, 0.7481], ["O", 0.7317, 0.193, 0.8785], ["O", 0.9491, 0.879, 0.8312], ["Ca", 0.7145, 0.2519, 0.686], ["Ca", 0.2807, 0.183, 0.4898], ["O", 0.0901, 0.0577, 0.6179], ["O", 0.8586, 0.5913, 0.5769], ["Ca", 0.5365, 0.0206, 0.5319], ["O", 0.4244, 0.8526, 0.535], ["O", 0.1254, 0.591, 0.9756], ["Ca", 0.4281, 0.6476, 0.521], ["O", 0.2926, 0.0819, 0.9564], ["O", 0.8815, 0.8845, 0.3931], ["Ca", 0.9686, 0.8142, 0.8885], ["O", 0.3217, 0.1792, 0.787], ["O", 0.1418, 0.9335, 0.7718], ["Al", 0.0313, 0.9463, 0.5905], ["O", 0.7404, 0.4411, 0.652], ["O", 0.687, 0.7663, 0.4153], ["Ca", 0.1563, 0.1303, 0.7511], ["O", 0.2826, 0.8556, 0.6705], ["O", 0.1847, 0.4739, 0.8139], ["O", 0.8153, 0.6788, 0.8893], ["Ca", 0.8776, 0.0181, 0.7067], ["O", 0.4369, 0.5379, 0.7808], ["Ca", 0.2435, 0.9204, 0.5281], ["O", 0.5661, 0.5933, 0.7207], ["Ca", 0.2016, 0.1562, 0.8332], ["Al", 0.4285, 0.5352, 0.7329], ["O", 0.7419, 0.8038, 0.5536], ["O", 0.0896, 0.581, 0.6335], ["O", 0.4609, 0.9911, 0.4245], ["Ca", 0.3193, 0.8947, 0.612], ["O", 0.6454, 0.9978, 0.8328], ["O", 0.7726, 0.5827, 0.4619], ["Ca", 0.3192, 0.5921, 0.4252], ["Ca", 0.5583, 0.1431, 0.4493], ["Al", 0.644, 0.6507, 0.443], ["O", 0.7643, 0.3569, 0.5343], ["O", 0.0386, 0.5865, 0.5208], ["Ca", 0.7592, 0.9288, 0.4398], ["Ca", 0.4711, 0.9024, 0.8568], ["O", 0.8444, 0.4588, 0.7952], ["O", 0.2903, 0.108, 0.7101], ["O", 0.0322, 0.1691, 0.9655], ["Ca", 0.8196, 0.263, 0.7723], ["O", 0.8591, 0.3444, 0.9838], ["Ca", 0.0466, 0.2534, 0.4411], ["Ca", 0.7796, 0.4531, 0.4173], ["O", 0.8361, 0.6603, 0.6994], ["Ca", 0.3383, 0.9663, 0.7891], ["Ca", 0.3448, 0.2708, 0.6785]]}, "definitions": "The barrier for holes is the channel's valence edge less the insulator's, and that for electrons is the insulator's conduction edge less the channel's. By our own rule, the glass's valence edge passes over one filled level for every 20 anions, which in oxides usually puts it 0.2 to 0.7 eV under the highest, and with nitrogen can put it further. Its conduction edge passes over up to as many empty levels that are spread over fewer than ten atoms.", "run_times": ["r²SCAN and HSE06 on the channel's crystal in our DFT code (8 atoms): 46 s on 16 vCPUs (Intel Xeon).", "melt, quench and vibrations of the glass with PET-MAD, 6 runs (113 atoms): 914 to 3,038 s each on 4 vCPUs (AMD EPYC, Intel Xeon).", "r²SCAN relaxation of the glass in our DFT code, 6 runs (113 atoms): 83 to 1,224 s each on 16 vCPUs (AMD EPYC, Intel Xeon).", "levels of the glass in our DFT code, once with HSE06 and twice with dielectric-dependent PBE0, 6 runs (113 atoms): 298 to 519 s each on 16 vCPUs (AMD EPYC, Intel Xeon).", "melt and quench of the insulator on the channel with PET-MAD, 10 runs (254 atoms): 912 to 3,707 s each on 16 vCPUs (AMD EPYC).", "r²SCAN relaxation of the stack in our DFT code, 10 runs (254 atoms): 466 to 1,104 s each on 16 vCPUs (AMD EPYC, Intel Xeon)."]}